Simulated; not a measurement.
{"formula": "CaFeSn3", "space_group": "I4mm", "property": "electric field gradients and quadrupole couplings", "method": {"name": "r²SCAN", "program": "dft", "known_error": "In our tests on 74 crystals, none a known magnet or with a U, 83 quadrupole couplings lay typically 10% from the measured ones, but small ones can be far off, and in four salts with nearly degenerate d orbitals Fe's Mössbauer splittings were mostly 1.6 to 3 times too large."}, "notes": ["The gradients are for atoms at rest. Vzz is the tensor's principal value of largest size. A coupling is the size of eQVzz/h, for the isotope's tabulated quadrupole moment Q (Stone, IAEA, INDC(NDS)-0833, 2021). A site's number counts its element's sites in the structure's order.", "Spin–orbit coupling is left out, which can move the gradients at and beside Sn. In our tests it moved some heavy elements' by next to nothing, and Bi's in Bi₂Se₃ by over half.", "The gradients are those of the magnetic state, whose order, uneven filling of the orbitals or slight distortion can give a site a gradient or an asymmetry that the structure's symmetry forbids. Where it makes a site's atoms differ, the largest is given. An NQR line leaves out the hyperfine field of that order, which would split it.", "The remaining notes are on the crystal's structure and ground state.", "r²SCAN puts the magnetic metals Cr, Fe and Co too low in energy beside many of their compounds, so one that has been made can seem unstable, most of all where that element is among its competing phases. r²SCAN puts grey tin, the reference for Sn, about 0.1 eV per atom too far below white tin, the metal (against the real difference in Mehl et al., arXiv:2010.07168). So a metal's formation energy can be about 0.1 eV too high for each Sn atom, as our fit to measured intermetallics also finds, with a wide scatter. That changes its energy above the hull only where elemental Sn is a competing phase.", "r²SCAN can give a metal moments that are too large, or that the real one lacks, and can choose the wrong order."], "caution": "Some of these results are doubtful; see the notes after them.", "values": {"sites": {"Ca": {"Vzz_1e21_V_per_m2": 0.22, "asymmetry": 0.0, "Vzz_axis": "along c (towards a neighbouring Fe)", "isotope": "43Ca", "quadrupole_coupling_size_MHz": 0.221, "highest_NQR_line_MHz": 0.047}, "Fe": {"Vzz_1e21_V_per_m2": 1.73, "asymmetry": 0.0}, "Sn1": {"Vzz_1e21_V_per_m2": -10.1, "asymmetry": 0.0}, "Sn2": {"Vzz_1e21_V_per_m2": -24.4, "asymmetry": 0.93}}}, "structure": {"cell": {"a": 4.782, "c": 10.851}, "sites": [["Ca", "2a", 0, 0, 0], ["Fe", "2a", 0, 0, 0.3224], ["Sn", "2a", 0, 0, 0.551], ["Sn", "4b", 0, 0.5, 0.2417]], "relaxed_in": "r²SCAN", "starting_structure": "a guess, made by putting other elements into a known structure and scaling its cell"}, "ground_state": {"method": "r²SCAN", "program": "dft", "energy_above_hull_meV_per_atom": 213, "magnetic_order": "ferromagnetic"}, "notes_on_the_results": {"notes": ["At Fe, Sn1 and Sn2, a coarser mesh of k-points may change the gradient by up to a quarter, or by 0.04 × 10²¹ V/m² where it is small.", "Where the asymmetry is near 1, Vzz's sign and axis say little."]}, "run_times": {"this_property": ["r²SCAN single point with electric field gradients (5 atoms, 3,200 k-points, spin-polarised): 43 s on 16 vCPUs (AMD EPYC).", "r²SCAN single point with electric field gradients (5 atoms, 1,600 k-points, spin-polarised): 2.0 min on 4 vCPUs (AMD EPYC).", "Together these used 19 vCPU-minutes."]}}